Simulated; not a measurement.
{"material": "Ca₅Sb₃ on 4H-SiC(000-1)", "family": "contacts to silicon carbide", "design": {"semiconductor": "4H-SiC", "face": "(000-1)", "contact": "Ca5Sb3"}, "name": "Ca₅Sb₃ on 4H-SiC(000-1)", "semiconductor": "4H-SiC", "semiconductor_face": "(000-1)", "contact": "Ca5Sb3", "contact_structure": "relaxed from COD 4002403", "contact_space_group": "P6_3/mcm", "spin": "none, so any magnetic order is left out", "terminating_element": null, "segregated_element": null, "method": "Periodic cells of alternating semiconductor and contact, each with two interfaces and its own orientation of the contact, which takes the strain. The learned potential PET-MAD chose each cell's endings and arrangement. Our DFT code then relaxed all but the semiconductor's middle in r²SCAN (PAW, 480 eV). A barrier joins r²SCAN's Fermi level to the bulk's HSE06 band edges through the electrostatic potential in that middle, with spin–orbit coupling in the valence edge. It is the named face's, and the interface energy is the mean of that face's and the opposite one's. The interface energy is against the bulk semiconductor and the strained contact, whose strain energy is the learned potential's, at the chemical potentials given, which are in the middle of any range that is left free, and against the pure element for any added atoms. That with no reservoir has each cell at the potentials that favour it least, of those that the two crystals allow. A relaxation has settled once its forces are under 0.12 eV/Å and the next step promises under 0.03 eV, or once they are under 0.35 eV/Å and two steps have gained under 0.03 eV.", "check_against_measurements": {"summary": "This method failed its comparison with measurements on such contacts. Against 8 published barriers of cleanly laid or reacted contacts on bare 6H-SiC, it was 0.39 eV off (root mean square), and 0.18 eV too high on average. Seven more, on oxygen-covered 3C-SiC, were 0.71 eV too low. Over all 15, the difference between two contacts was 0.51 eV off, which is worse than the 0.41 eV of predicting none, and had the right sign in only 12 of 23 pairs that differ by 0.2 eV or more. Most compounds, and interface energies, are unchecked. The calculated gaps are 0.11 to 0.14 eV under the measured ones in Hara's thesis (Kyoto University). So these values are this method's, and aren't known to be a real contact's.", "properties": {}}, "notes": ["with one cell, the barrier is that of the arrangement found, and another search could give a different one", "on this polar face the barrier is rough, as the potential's slope in the semiconductor's middle is followed in a straight line to the face", "every interface is clean and at 0 K; the search lets the outer 3 to 4 Å of each crystal mix, which for a reactive metal can take up most or all of the contact, as that may be only 11 Å thick", "the search is short and can miss the lowest arrangement, and the barriers have no image lowering or band bending", "the k-mesh is shifted to leave out the zone's centre, so states at a band's very edge aren't sampled; a negative barrier means that the Fermi level lies in the band, and its size is rough", "VASP supplied the band edges' small steps from the k-mesh to the true extrema, and the spin–orbit shift", "the search could add or remove outer atoms, so the element that meets the contact needn't be the one that usually ends this face"], "electron_barrier_eV": 2.29, "hole_barrier_eV": 0.84, "hse06_band_gap_eV": 3.14, "interface_energy_J_per_m2": 1.86, "interface_energy_with_no_reservoir_J_per_m2": 1.89, "values_are": "means over the cells", "cells_without_a_result": 0, "barrier_standard_error_eV": 0.27, "barrier_standard_error_is": "from the 0.27 eV by which such a contact's cells usually scatter", "chemical_potentials_against_the_elements_eV": {"Si": -0.36, "C": -0.36, "Ca": -0.94, "Sb": -1.56}, "cells": [{"contact_face": "(0001)", "contact_strains_percent": [1.9, 1.9], "area_angstrom2": 73.7, "formula": "C81Ca20Sb12Si82", "electron_barrier_eV": 2.29, "hole_barrier_eV": 0.84, "interface_energy_J_per_m2": 1.86, "rough_electron_barrier_at_the_opposite_face_eV": 1.15, "k_mesh": [4, 4, 1], "largest_force_eV_per_angstrom": 0.33, "relaxation_settled": true, "thickest_mixed_layer_angstrom": 0.0, "contact_atoms": 32, "contact_atoms_over_3.6_angstrom_from_the_semiconductors": 20, "structure_from_the_learned_potential": {"lattice_angstrom": [[9.227, 0.0, 0.0], [4.614, 7.991, 0.0], [1.368, -0.8, 37.304]], "species": ["Ca", "Ca", "Ca", "Ca", "Ca", "Sb", "Sb", "Sb", "Si", "Si", "Si", "Si", "Si", "Si", "Si", "Si", "Si", "C", "C", "C", "C", "C", "C", "C", "C", "C", "Si", "Si", "Si", "Si", "Si", "Si", "Si", "Si", "Si", "C", "C", "C", "C", "C", "C", "C", "C", "C", "Si", "Si", "Si", "Si", "Si", "Si", "Si", "Si", "Si", "C", "C", "C", "C", "C", "C", "C", "C", "C", "Si", "Si", "Si", "Si", "Si", "Si", "Si", "Si", "Si", "C", "C", "C", "C", "C", "C", "C", "C", "C", "Si", "Si", "Si", "Si", "Si", "Si", "Si", "Si", "Si", "C", "C", "C", "C", "C", "C", "C", "C", "C", "Si", "Si", "Si", "Si", "Si", "Si", "Si", "Si", "Si", "C", "C", "C", "C", "C", "C", "C", "C", "C", "Si", "Si", "Si", "Si", "Si", "Si", "Si", "Si", "Si", "C", "C", "C", "C", "C", "C", "C", "C", "C", "Si", "Si", "Si", "Si", "Si", "Si", "Si", "Si", "Si", "C", "C", "C", "C", "C", "C", "C", "C", "C", "Si", "Si", "Si", "Si", "Si", "Si", "Si", "Si", "Si", "C", "C", "C", "C", "C", "C", "C", "C", "C", "Si", "Ca", "Ca", "Ca", "Ca", "Ca", "Sb", "Sb", "Sb", "Ca", "Ca", "Ca", "Sb", "Sb", "Sb", "Ca", "Ca", "Ca", "Ca", "Sb", "Ca", "Sb", "Sb", "Ca", "Ca"], "cartesian_positions_angstrom": [[1.553, 2.669, -14.22], [10.782, 7.999, -14.172], [7.313, 7.3, -13.182], [7.282, 3.372, -13.173], [3.902, 5.363, -13.174], [4.374, 2.264, -12.979], [9.729, 5.324, -12.977], [9.008, 0.446, -12.975], [6.154, 5.332, -10.497], [4.608, 2.656, -10.397], [9.243, 5.331, -10.396], [9.223, 0.019, -10.397], [7.696, 2.644, -10.365], [3.094, 0.02, -10.364], [12.282, 5.341, -10.363], [1.54, 2.667, -10.396], [10.767, 7.994, -10.38], [7.694, 6.207, -9.796], [6.141, 3.559, -9.798], [4.624, 6.229, -9.798], [3.076, 3.549, -9.768], [9.236, 3.556, -9.767], [1.534, 0.897, -9.765], [7.692, 0.88, -9.734], [4.624, 0.9, -9.734], [10.754, 6.224, -9.733], [6.15, 3.556, -7.892], [7.691, 6.214, -7.892], [4.618, 6.22, -7.892], [3.073, 3.553, -7.87], [9.231, 3.551, -7.87], [1.54, 0.894, -7.869], [7.689, 0.886, -7.855], [4.619, 0.891, -7.854], [10.763, 6.221, -7.854], [7.687, 4.44, -7.265], [4.613, 4.446, -7.266], [6.155, 7.104, -7.266], [3.075, 1.779, -7.25], [9.228, 1.779, -7.25], [10.766, 4.44, -7.25], [9.222, 7.105, -7.248], [6.154, 1.784, -7.249], [12.307, 7.101, -7.249], [6.153, 1.781, -5.351], [7.688, 4.441, -5.359], [9.225, 7.105, -5.351], [9.228, 1.778, -5.35], [10.766, 4.441, -5.351], [12.305, 7.103, -5.351], [3.075, 1.778, -5.35], [4.615, 4.443, -5.359], [6.153, 7.104, -5.359], [7.69, 0.889, -4.723], [9.226, 3.554, -4.724], [10.765, 6.217, -4.723], [1.538, 0.888, -4.724], [3.077, 3.554, -4.724], [4.615, 6.217, -4.725], [4.614, 0.89, -4.723], [6.151, 3.555, -4.725], [7.689, 6.216, -4.725], [7.69, 0.888, -2.832], [9.227, 3.552, -2.832], [10.765, 6.215, -2.832], [1.538, 0.888, -2.832], [3.076, 3.552, -2.832], [4.614, 6.215, -2.832], [4.614, 0.888, -2.832], [6.152, 3.552, -2.832], [7.69, 6.215, -2.832], [0.0, 0.0, -2.209], [1.538, 2.664, -2.209], [3.076, 5.327, -2.209], [3.076, 0.0, -2.209], [4.614, 2.664, -2.209], [6.152, 5.327, -2.209], [6.152, 0.0, -2.209], [7.69, 2.664, -2.209], [9.227, 5.327, -2.209], [0.0, 0.0, -0.315], [1.538, 2.664, -0.315], [3.076, 5.327, -0.315], [3.076, 0.0, -0.315], [4.614, 2.664, -0.315], [6.152, 5.327, -0.315], [6.152, 0.0, -0.315], [7.69, 2.664, -0.315], [9.227, 5.327, -0.315], [7.69, 0.888, 0.315], [9.227, 3.552, 0.315], [10.765, 6.215, 0.315], [1.538, 0.888, 0.315], [3.076, 3.552, 0.315], [4.614, 6.215, 0.315], [4.614, 0.888, 0.315], [6.152, 3.552, 0.315], [7.69, 6.215, 0.315], [7.69, 0.888, 2.203], [9.227, 3.552, 2.203], [10.765, 6.215, 2.203], [1.538, 0.888, 2.203], [3.076, 3.552, 2.203], [4.614, 6.215, 2.203], [4.614, 0.888, 2.203], [6.152, 3.552, 2.203], [7.69, 6.215, 2.203], [6.152, 1.776, 2.826], [7.69, 4.44, 2.826], [9.227, 7.103, 2.826], [9.227, 1.776, 2.826], [10.765, 4.44, 2.826], [12.303, 7.103, 2.826], [3.076, 1.776, 2.826], [4.614, 4.44, 2.826], [6.152, 7.103, 2.826], [6.147, 1.774, 4.727], [7.686, 4.446, 4.724], [9.228, 7.103, 4.738], [9.227, 1.774, 4.723], [10.767, 4.445, 4.726], [12.299, 7.098, 4.728], [3.081, 1.774, 4.726], [4.614, 4.44, 4.714], [6.155, 7.097, 4.725], [7.684, 0.884, 5.352], [9.224, 3.556, 5.341], [10.762, 6.217, 5.379], [1.542, 0.882, 5.345], [3.079, 3.554, 5.34], [4.613, 6.211, 5.345], [4.615, 0.883, 5.375], [6.149, 3.552, 5.341], [7.693, 6.217, 5.373], [9.223, 3.557, 7.222], [1.547, 0.879, 7.228], [3.09, 3.561, 7.227], [6.138, 3.559, 7.23], [7.678, 0.879, 7.241], [4.613, 6.194, 7.235], [4.614, 0.891, 7.286], [7.686, 6.211, 7.284], [10.771, 6.209, 7.292], [10.765, 2.663, 7.791], [7.685, 2.66, 7.821], [4.612, 7.982, 7.821], [4.612, 2.669, 7.849], [6.146, 5.323, 7.859], [3.082, 5.323, 7.874], [9.228, 5.305, 7.911], [3.066, 0.007, 7.912], [6.162, 0.002, 7.93], [1.608, 2.718, 9.64], [4.638, 7.892, 9.678], [7.612, 2.72, 9.685], [4.614, 2.696, 9.777], [6.146, 5.307, 9.796], [3.09, 5.288, 9.816], [9.21, 5.352, 9.851], [7.723, 7.959, 9.855], [10.709, 7.977, 9.878], [3.051, 3.529, 10.375], [6.153, 3.551, 10.378], [1.458, 0.945, 10.382], [9.234, 3.441, 10.401], [4.632, 6.22, 10.416], [7.668, 6.195, 10.417], [4.614, 0.945, 10.445], [7.778, 0.94, 10.448], [10.78, 6.181, 10.467], [9.257, 1.772, 11.357], [3.082, 1.799, 12.199], [12.337, 6.985, 12.213], [6.194, 2.185, 12.452], [6.428, 6.299, 12.575], [10.183, 4.649, 12.564], [9.356, 1.466, 13.914], [4.121, 4.44, 14.109], [9.306, 7.452, 14.113], [3.051, 1.838, 15.649], [12.078, 7.101, 15.659], [8.821, 6.753, 17.322], [10.986, 4.52, 17.678], [5.788, 7.565, 17.542], [5.836, 1.547, 17.702], [8.83, 2.309, 17.694], [4.975, 4.536, 17.3], [2.968, 1.887, 19.318], [12.124, 7.165, 19.328], [9.272, 1.542, 21.0], [6.247, 6.769, 20.935], [9.251, 7.53, 21.003], [4.087, 4.551, 21.015], [10.112, 4.541, 21.007], [6.247, 2.31, 21.013]]}, "structure_relaxed_in_r2scan": {"lattice_angstrom": [[9.227, 0.0, 0.0], [4.614, 7.991, 0.0], [1.348, -0.807, 37.46]], "species": ["Ca", "Ca", "Ca", "Ca", "Ca", "Sb", "Sb", "Sb", "Si", "Si", "Si", "Si", "Si", "Si", "Si", "Si", "Si", "C", "C", "C", "C", "C", "C", "C", "C", "C", "Si", "Si", "Si", "Si", "Si", "Si", "Si", "Si", "Si", "C", "C", "C", "C", "C", "C", "C", "C", "C", "Si", "Si", "Si", "Si", "Si", "Si", "Si", "Si", "Si", "C", "C", "C", "C", "C", "C", "C", "C", "C", "Si", "Si", "Si", "Si", "Si", "Si", "Si", "Si", "Si", "C", "C", "C", "C", "C", "C", "C", "C", "C", "Si", "Si", "Si", "Si", "Si", "Si", "Si", "Si", "Si", "C", "C", "C", "C", "C", "C", "C", "C", "C", "Si", "Si", "Si", "Si", "Si", "Si", "Si", "Si", "Si", "C", "C", "C", "C", "C", "C", "C", "C", "C", "Si", "Si", "Si", "Si", "Si", "Si", "Si", "Si", "Si", "C", "C", "C", "C", "C", "C", "C", "C", "C", "Si", "Si", "Si", "Si", "Si", "Si", "Si", "Si", "Si", "C", "C", "C", "C", "C", "C", "C", "C", "C", "Si", "Si", "Si", "Si", "Si", "Si", "Si", "Si", "Si", "C", "C", "C", "C", "C", "C", "C", "C", "C", "Si", "Ca", "Ca", "Ca", "Ca", "Ca", "Sb", "Sb", "Sb", "Ca", "Ca", "Ca", "Sb", "Sb", "Sb", "Ca", "Ca", "Ca", "Ca", "Sb", "Ca", "Sb", "Sb", "Ca", "Ca"], "cartesian_positions_angstrom": [[1.549, 2.658, -14.434], [10.778, 7.98, -14.407], [7.314, 7.304, -13.238], [7.294, 3.333, -13.238], [3.877, 5.34, -13.232], [4.359, 2.219, -13.048], [9.748, 5.312, -13.044], [8.984, 0.453, -13.043], [6.152, 5.327, -10.58], [4.621, 2.655, -10.427], [9.23, 5.336, -10.426], [9.217, -0.002, -10.425], [7.654, 2.693, -10.492], [3.067, -0.043, -10.496], [12.344, 5.344, -10.492], [1.538, 2.663, -10.096], [10.766, 7.991, -10.078], [7.696, 6.18, -9.786], [6.117, 3.564, -9.785], [4.642, 6.238, -9.786], [3.09, 3.554, -9.785], [9.219, 3.562, -9.781], [1.532, 0.874, -9.78], [7.699, 0.91, -9.777], [4.59, 0.885, -9.779], [10.778, 6.196, -9.778], [6.135, 3.559, -7.905], [7.691, 6.197, -7.907], [4.628, 6.226, -7.906], [3.085, 3.56, -7.861], [9.215, 3.555, -7.859], [1.541, 0.875, -7.86], [7.686, 0.895, -7.854], [4.609, 0.881, -7.856], [10.773, 6.215, -7.855], [7.677, 4.43, -7.256], [4.612, 4.455, -7.256], [6.166, 7.097, -7.256], [3.078, 1.775, -7.256], [9.227, 1.775, -7.254], [10.765, 4.441, -7.255], [9.225, 7.095, -7.256], [6.145, 1.782, -7.256], [12.312, 7.105, -7.256], [6.151, 1.778, -5.356], [7.686, 4.435, -5.355], [9.226, 7.101, -5.357], [9.225, 1.776, -5.349], [10.767, 4.443, -5.349], [12.306, 7.103, -5.357], [3.078, 1.774, -5.35], [4.612, 4.446, -5.354], [6.158, 7.102, -5.354], [7.688, 0.888, -4.726], [9.23, 3.552, -4.728], [10.766, 6.217, -4.727], [1.538, 0.89, -4.728], [3.074, 3.55, -4.728], [4.614, 6.22, -4.727], [4.614, 0.886, -4.727], [6.148, 3.55, -4.727], [7.693, 6.212, -4.727], [7.69, 0.888, -2.832], [9.227, 3.552, -2.832], [10.765, 6.215, -2.832], [1.538, 0.888, -2.832], [3.076, 3.552, -2.832], [4.614, 6.215, -2.832], [4.614, 0.888, -2.832], [6.152, 3.552, -2.832], [7.69, 6.215, -2.832], [0.0, 0.0, -2.209], [1.538, 2.664, -2.209], [3.076, 5.327, -2.209], [3.076, 0.0, -2.209], [4.614, 2.664, -2.209], [6.152, 5.327, -2.209], [6.152, 0.0, -2.209], [7.69, 2.664, -2.209], [9.227, 5.327, -2.209], [0.0, 0.0, -0.315], [1.538, 2.664, -0.315], [3.076, 5.327, -0.315], [3.076, 0.0, -0.315], [4.614, 2.664, -0.315], [6.152, 5.327, -0.315], [6.152, 0.0, -0.315], [7.69, 2.664, -0.315], [9.227, 5.327, -0.315], [7.69, 0.888, 0.315], [9.227, 3.552, 0.315], [10.765, 6.215, 0.315], [1.538, 0.888, 0.315], [3.076, 3.552, 0.315], [4.614, 6.215, 0.315], [4.614, 0.888, 0.315], [6.152, 3.552, 0.315], [7.69, 6.215, 0.315], [7.69, 0.888, 2.203], [9.227, 3.552, 2.203], [10.765, 6.215, 2.203], [1.538, 0.888, 2.203], [3.076, 3.552, 2.203], [4.614, 6.215, 2.203], [4.614, 0.888, 2.203], [6.152, 3.552, 2.203], [7.69, 6.215, 2.203], [6.152, 1.776, 2.826], [7.69, 4.44, 2.826], [9.227, 7.103, 2.826], [9.227, 1.776, 2.826], [10.765, 4.44, 2.826], [12.303, 7.103, 2.826], [3.076, 1.776, 2.826], [4.614, 4.44, 2.826], [6.152, 7.103, 2.826], [6.146, 1.773, 4.726], [7.685, 4.444, 4.724], [9.229, 7.103, 4.737], [9.227, 1.775, 4.725], [10.766, 4.443, 4.726], [12.299, 7.099, 4.727], [3.079, 1.775, 4.726], [4.615, 4.44, 4.714], [6.154, 7.098, 4.725], [7.684, 0.884, 5.348], [9.223, 3.557, 5.338], [10.763, 6.216, 5.374], [1.541, 0.881, 5.343], [3.08, 3.556, 5.334], [4.612, 6.211, 5.339], [4.613, 0.884, 5.371], [6.148, 3.55, 5.338], [7.693, 6.217, 5.365], [9.223, 3.559, 7.221], [1.546, 0.881, 7.227], [3.09, 3.563, 7.222], [6.136, 3.558, 7.226], [7.678, 0.881, 7.239], [4.611, 6.195, 7.228], [4.613, 0.893, 7.284], [7.687, 6.212, 7.277], [10.771, 6.21, 7.289], [10.766, 2.666, 7.788], [7.684, 2.663, 7.82], [4.61, 7.984, 7.819], [4.61, 2.672, 7.856], [6.145, 5.323, 7.85], [3.084, 5.323, 7.873], [9.229, 5.307, 7.906], [3.064, 0.009, 7.91], [6.161, 0.005, 7.93], [1.606, 2.72, 9.632], [4.641, 7.892, 9.67], [7.609, 2.729, 9.68], [4.612, 2.698, 9.781], [6.153, 5.309, 9.766], [3.087, 5.289, 9.807], [9.209, 5.358, 9.836], [7.725, 7.953, 9.847], [10.702, 7.972, 9.867], [3.046, 3.532, 10.388], [6.155, 3.563, 10.396], [1.452, 0.952, 10.379], [9.233, 3.437, 10.394], [4.638, 6.215, 10.414], [7.678, 6.196, 10.411], [4.614, 0.94, 10.462], [7.776, 0.942, 10.446], [10.778, 6.187, 10.472], [9.246, 1.772, 11.348], [3.032, 1.748, 12.171], [12.363, 7.007, 12.17], [6.173, 2.115, 12.4], [6.42, 6.132, 12.514], [10.207, 4.649, 12.492], [9.314, 1.482, 13.953], [4.093, 4.406, 14.124], [9.26, 7.398, 14.129], [3.018, 1.79, 15.582], [12.06, 7.055, 15.584], [8.802, 6.725, 17.247], [10.944, 4.495, 17.724], [5.776, 7.508, 17.631], [5.815, 1.531, 17.717], [8.816, 2.259, 17.442], [4.937, 4.5, 17.224], [2.927, 1.855, 19.278], [12.11, 7.155, 19.284], [9.217, 1.557, 21.035], [6.193, 6.797, 20.93], [9.209, 7.471, 21.06], [4.1, 4.525, 21.067], [10.139, 4.516, 20.975], [6.195, 2.239, 20.976]]}}], "run_times": ["structure search with the learned potential PET-MAD (195 atoms): 623 s on 16 vCPUs (Intel Xeon).", "r²SCAN relaxation in our DFT code (195 atoms): 449 s on 16 vCPUs (AMD EPYC).", "r²SCAN single point in our DFT code (195 atoms): 405 s on 16 vCPUs (AMD EPYC)."]}